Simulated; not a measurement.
{"film": "amorphous Ga–Zn oxide (Ga:Zn = 1:5)", "defect": "one added H", "method": "Plane-wave PAW DFT in VASP 6.6.1, with the potentials In_d, Ga_d_GW, Zn, O and H, at 450 eV, in a periodic amorphous cell of about 72 metal atoms, made self-consistent at the one k-point (¼, ¼, ¼). Each run begins with a rough one in PBEsol, which in a charged cell gives a BRMIX warning, as it starts from neutral atoms. Every run is a single point at a structure that r²SCAN relaxed in our DFT code, in a cell that a learned potential had quenched. A defect's structure is a minimum from a search about one site. It needn't be the lowest there, nor its charge the stable one. The cell has one defect for about 100 O, and a uniform background cancels any charge. Its O are matched to the perfect film's by the least movement, which also names any vacant site, and a distance from the defect is from the nearest of that site and its H. The O K edge is the absorption of X-rays by one O's 1s electron, in the dipole approximation, as the mean of three polarisations. The cell is made self-consistent, without spin, with a whole 1s electron or half of one taken from that O and from the cell, in the meta-GGA r²SCAN or LAK. With that density held, the empty levels are found at four special k-points. A line's energy is its level, plus the cost in total energy of the whole hole in the same functional, plus one constant for each method, which puts crystalline ZnO's highest peak at 537.6 eV, the median of seven published spectra, which span 1.1 eV. Lines are Gaussians, 1 eV wide at half height, and there are no vibrations or excitations of a second electron. Everything is for 528 to 548 eV. The edge is where the cross-section first reaches 0.25 Mb, the mean energy is weighted by it, and a peak is a maximum that stands out by 3% of the highest. An initial-state shift is the depth of r²SCAN's 1s level with no hole, less the mean in the perfect cell. For that, the levels of the half of the atoms that lie furthest from the defect are aligned with the perfect cell's. The O is the hydroxyl's, or at a vacancy the one within 4 Å whose level the vacancy changes most, up or down. It's compared with the O at the same site of the perfect film. A film's spectrum would be the mean over all its O. The initial-state shifts aren't corrected for the charged defect's periodic images or background. In, Ga and Zn count as bonded to O within 2.65, 2.35 and 2.5 Å, and to H within 2.45, 2.2 and 2.25, and H to O within 1.3.", "film's_making": "The film is modelled by 7 cubic, periodic and stoichiometric cells of 150 atoms, with no surface and no hydrogen of their own. A learned potential cooled each from a melt, at 30 K/ps from 1,900 to 700 K, at no pressure. Most compositions were cooled more slowly, but those like this one then tend to crystallise. 1 more of this film's cells was dropped for beginning to crystallise. r²SCAN relaxed the cells to zero pressure, though a cube keeps a shear stress of about 1 GPa, and aged them: it put a vacancy (neutral, and +2) or a proton at each O, or a hydride beside each metal atom, relaxed, undid that and relaxed again, and kept any form that was over 0.04 eV lower with no O–O or metal–metal bond. A wider search can still find lower ones. A sputtered or ALD film isn't made so, and its structure may differ.", "known_errors": "At three sites in r²SCAN with a whole hole, a 3×3×3 mesh in place of the four k-points changed the cross-section by 1% on average, and moved the edge and peaks by at most 0.1 eV, though a faint peak can come or go. No larger cell was tried, and no second code has repeated a spectrum.", "lab_check": "Six measured peaks of crystalline β-Ga₂O₃, In₂O₃ and Mg(OH)₂ were compared with our nearest ones. On the scale that we had fixed beforehand, from the highest peaks of ZnO and MgO, r²SCAN's with a whole hole were 1.0 eV off on average, or 30% of the peaks' spacing, which misses our bar of 15%. That matched different peaks of MgO, so after seeing the spectra we set the scale here on ZnO alone. On it the miss is 0.5 eV (15%) with a whole hole in either functional, which is no fresh test. Half a hole does as well on the oxides, but gives no separate first peak in the hydroxide. The heights weren't checked, and we found no measured spectrum of a film like these or of a defect.", "series": "O K edges: added H atoms in amorphous Ga–Zn oxide (Ga:Zn = 1:5)", "cell": {"name": "cell 5, site 128", "atoms_with_no_defect": "Ga12 Zn60 O78", "side_Å": 12.34, "film's_density_g/cm³": 5.27}, "charge": "+1", "hydrogen_is": "a hydroxyl", "atoms_within_4_Å_of_the_defect_or_described_below,_by_their_numbers_in_this_cell,_xyz_in_Å": "H 150: 0.00 0.00 0.00; O 87: 0.25 0.47 0.82; O 119: 0.24 -1.00 -1.60; Zn 14: 2.06 -0.33 1.17; Zn 40: -1.32 0.45 2.13; Zn 18: 0.35 2.47 0.69; Zn 17: 1.78 0.15 -1.93; O 97: 1.41 -2.15 0.86; Ga 6: 0.53 -2.66 -0.70; Zn 53: -1.49 -0.71 -2.40; O 128: 3.06 0.34 -0.42; O 86: -2.92 0.78 1.20; O 142: -0.02 3.13 -1.04; O 84: -0.82 2.49 2.29; O 118: -2.95 0.46 -1.95; Zn 12: -3.27 1.66 -0.42; O 83: -1.48 -1.11 3.20; O 93: 2.23 2.90 1.13; O 147: -0.85 -3.81 -0.49; Zn 36: -1.82 -2.76 2.22", "O": "atom 87", "is": "a hydroxyl's O", "neighbours_(and_how_many_O_each_metal_has)": "Zn at 2.01 Å (4 O), Zn at 2.01 Å (4 O), Zn at 2.04 Å (4 O); H at 0.977 Å", "from_the_defect_Å": 0.98, "in_the_perfect_film": "Zn at 1.93 Å (3 O), Zn at 1.94 Å (4 O), Zn at 1.95 Å (4 O), Zn at 2.15 Å (4 O)", "moved_from_there_Å": 0.37, "initial-state_shift_in_r²SCAN_eV": 0.83, "of_which_the_change_from_the_perfect_film_eV": 1.13, "absorption_in_the_perfect_film": {"cross-section_in_Mb_at_every_0.5_eV_from_528_eV": {"r²SCAN, whole hole": "0.00 0.00 0.00 0.00 0.00 0.01 0.04 0.13 0.30 0.57 0.83 0.91 0.94 0.92 0.76 0.63 0.60 0.68 0.83 0.86 0.79 0.73 0.67 0.57 0.48 0.44 0.47 0.49 0.50 0.59 0.62 0.60 0.52 0.43 0.42 0.43 0.39 0.37 0.38 0.36 0.32", "r²SCAN, half a hole": "0.00 0.00 0.00 0.00 0.01 0.04 0.09 0.17 0.32 0.52 0.71 0.87 1.02 0.99 0.83 0.68 0.68 0.83 0.94 0.95 0.92 0.86 0.80 0.71 0.62 0.61 0.62 0.59 0.65 0.69 0.72 0.70 0.59 0.55 0.57 0.51 0.47 0.48 0.45 0.40 0.36", "LAK, whole hole": "0.00 0.00 0.00 0.00 0.00 0.02 0.07 0.19 0.40 0.66 0.85 0.87 0.88 0.82 0.67 0.58 0.58 0.67 0.80 0.81 0.76 0.71 0.63 0.54 0.46 0.42 0.45 0.47 0.49 0.58 0.62 0.58 0.49 0.40 0.41 0.41 0.37 0.36 0.36 0.34 0.31"}, "peaks_in_eV_(and_Mb)": {"r²SCAN, whole hole": "534.2 (0.95), 537.3 (0.86), 542.9 (0.62)", "r²SCAN, half a hole": "534.2 (1.04), 537.4 (0.96), 543.2 (0.73)", "LAK, whole hole": "534.0 (0.88), 537.3 (0.83), 542.9 (0.62)"}, "edge_eV": {"r²SCAN, whole hole": 531.87, "r²SCAN, half a hole": 531.8, "LAK, whole hole": 531.66}, "mean_energy_eV": {"r²SCAN, whole hole": 538.84, "r²SCAN, half a hole": 539.1, "LAK, whole hole": 538.75}}, "absorption_with_the_defect": {"cross-section_in_Mb_at_every_0.5_eV_from_528_eV": {"r²SCAN, whole hole": "0.00 0.00 0.00 0.00 0.00 0.00 0.00 0.00 0.00 0.02 0.07 0.15 0.26 0.40 0.55 0.72 1.00 1.12 1.08 1.13 1.35 1.65 1.64 1.30 0.93 0.66 0.51 0.48 0.49 0.48 0.45 0.42 0.39 0.37 0.34 0.31 0.30 0.30 0.30 0.29 0.28", "r²SCAN, half a hole": "0.00 0.00 0.00 0.00 0.00 0.00 0.00 0.00 0.01 0.04 0.08 0.14 0.22 0.29 0.36 0.52 0.71 0.76 0.73 0.71 0.86 1.23 1.64 1.91 1.77 1.26 0.90 0.82 0.83 0.78 0.70 0.62 0.54 0.48 0.43 0.41 0.40 0.38 0.35 0.33 0.35", "LAK, whole hole": "0.00 0.00 0.00 0.00 0.00 0.00 0.00 0.00 0.01 0.03 0.09 0.17 0.28 0.42 0.58 0.76 1.01 1.09 1.04 1.12 1.33 1.58 1.53 1.25 0.93 0.68 0.50 0.45 0.46 0.45 0.42 0.42 0.40 0.37 0.34 0.31 0.29 0.30 0.29 0.29 0.28"}, "peaks_in_eV_(and_Mb)": {"r²SCAN, whole hole": "538.7 (1.70)", "r²SCAN, half a hole": "536.5 (0.76), 539.6 (1.93)", "LAK, whole hole": "536.4 (1.09), 538.7 (1.60)"}, "edge_eV": {"r²SCAN, whole hole": 533.97, "r²SCAN, half a hole": 534.2, "LAK, whole hole": 533.89}, "mean_energy_eV": {"r²SCAN, whole hole": 539.47, "r²SCAN, half a hole": 540.29, "LAK, whole hole": 539.42}}, "change_from_the_perfect_film_eV": {"edge": {"r²SCAN, whole hole": 2.09, "r²SCAN, half a hole": 2.41, "LAK, whole hole": 2.23}, "mean energy": {"r²SCAN, whole hole": 0.63, "r²SCAN, half a hole": 1.18, "LAK, whole hole": 0.68}}, "run_times": ["r²SCAN ground state, with core levels and field gradients, in VASP, 2 runs (150 to 151 atoms): 395 to 509 s each on 16 vCPUs (AMD EPYC).", "r²SCAN single point with a core hole, and its absorption at that density, in VASP, 2 runs (150 to 151 atoms): 1,263 to 1,597 s each on 16 vCPUs (AMD EPYC, Intel Xeon).", "r²SCAN single point with half a core hole, and its absorption at that density, in VASP, 2 runs (150 to 151 atoms): 1,441 to 1,792 s each on 16 vCPUs (AMD EPYC, Intel Xeon).", "LAK single point with a core hole, and its absorption at that density, in VASP, 2 runs (150 to 151 atoms): 1,336 to 1,737 s each on 16 vCPUs (AMD EPYC, Intel Xeon).", "LAK ground state, with core levels and field gradients, in VASP, 2 runs (150 to 151 atoms): 449 to 502 s each on 16 vCPUs (AMD EPYC, Intel Xeon)."]}